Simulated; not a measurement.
{"formula": "NaTa(AsO4)2", "space_group": "C2/m", "property": "Bader charges", "method": {"name": "r²SCAN, with Bader's analysis of the density", "program": "our DFT code", "known_error": "In our tests on over 100 crystals, our DFT code's and VASP's mean charges of an element differed by 0.01 e in the median, and by about 0.3 e at most, in perchlorates, where our DFT code's match a calculation with all the electrons."}, "notes": ["Sites are numbered by element in the order of the structure's list, and are given only where an element's atoms differ by 0.05 e or more.", "A Bader charge is not an oxidation state: in a salt it's usually smaller, and in an alloy it also counts how the atoms share the space.", "Our own script averages the atoms' charges, and gives any maximum of the density on a bond between two like atoms of a non-metal or metalloid to those atoms.", "The values leave out spin–orbit coupling.", "The remaining notes are on the crystal's structure and ground state.", "The gap in r²SCAN is typically 20 to 30% too narrow, by our tests."], "values": {"mean_charges_e": {"Na": 0.91, "Ta": 3.12, "As": 2.86, "O": -1.22}, "charges_of_unlike_sites_e": {"O1": -1.22, "O2": -1.16, "O3": -1.25}, "mean_basin_volumes_Å3": {"Na": 9.3, "Ta": 8.9, "As": 8.1, "O": 16.5}}, "structure": {"cell": {"a": 8.45, "b": 5.517, "c": 7.188, "beta": 90.16}, "sites": [["Na", "2a", 0, 0, 0], ["Ta", "2c", 0, 0, 0.5], ["As", "4i", 0.3544, 0, 0.2624], ["O", "4i", 0.225, 0, 0.445], ["O", "4i", 0.2775, 0, 0.0563], ["O", "8j", 0.0291, 0.251, 0.6956]], "relaxed_in": "r²SCAN", "starting_structure": "a calculated one, made by putting other elements into a structure from the Materials Project or the Crystallography Open Database and relaxing it with the learned potential PET-OMat"}, "ground_state": {"method": "r²SCAN", "program": "our DFT code", "energy_above_hull_meV_per_atom": 36, "magnetic_order": "none"}, "run_times": {"this_property": ["Our DFT code, r²SCAN single point with Bader charges (12 atoms, 240 k-points): 38 s on 4 vCPUs (Intel Xeon)."]}}